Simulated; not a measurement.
{"formula": "LaPd6Al4", "space_group": "P-6m2", "property": "electric field gradients and quadrupole couplings", "method": {"name": "r²SCAN", "program": "our DFT code", "known_error": "In our tests on 74 crystals, 83 quadrupole couplings of various elements lay typically 10% from the measured ones, and within 25% four times in five, though small ones can be far off."}, "notes": ["The gradients are for atoms at rest. Vzz is the tensor's principal value of largest size. A coupling is the size of eQVzz/h, for the isotope's tabulated quadrupole moment Q (Stone, IAEA, INDC(NDS)-0833, 2021). A site's number counts its element's sites in the structure's order."], "caution": "Some of these results are doubtful; see the notes after them.", "structure": {"cell": {"a": 7.295, "c": 3.952}, "sites": [["La", "1a", 0, 0, 0], ["Pd", "3j", 0.5324, 0.4676, 0], ["Pd", "3k", 0.2006, 0.7994, 0.5], ["Al", "1c", "1/3", "2/3", 0], ["Al", "3k", 0.7958, 0.2042, 0.5]], "relaxed_in": "r²SCAN", "starting_structure": "a calculated one from the Alexandria database"}, "values": {"sites": {"La": {"Vzz_1e21_V_per_m2": -5.42, "asymmetry": 0.0, "isotope": "139La", "quadrupole_coupling_size_MHz": 27.0, "highest_NQR_line_MHz": 5.78}, "Pd1": {"Vzz_1e21_V_per_m2": 1.59, "asymmetry": 0.81, "isotope": "105Pd", "quadrupole_coupling_size_MHz": 25.4, "highest_NQR_line_MHz": 6.94}, "Pd2": {"Vzz_1e21_V_per_m2": 5.83, "asymmetry": 0.19, "isotope": "105Pd", "quadrupole_coupling_size_MHz": 93.1, "highest_NQR_line_MHz": 27.7}, "Al1": {"Vzz_1e21_V_per_m2": -0.01}, "Al2": {"Vzz_1e21_V_per_m2": -1.16, "asymmetry": 0.68, "Vzz_axis": "at right angles to c", "isotope": "27Al", "quadrupole_coupling_size_MHz": 4.1, "highest_NQR_line_MHz": 1.14}}}, "ground_state": {"method": "r²SCAN", "program": "our DFT code", "energy_above_hull_meV_per_atom": 28, "magnetic_order": "none"}, "notes_on_the_results": {"notes": ["By Löwdin's projections, Al1's p orbital along the axis of Vzz holds 0.72 electrons, and the two across it 0.72 each on average; Al2's p orbital along the axis of Vzz holds 0.78 electrons, and the two across it 0.72 each on average. These counts move charge from anions to cations, so they compare only between sites with like neighbours, and to about 0.03 electron. In our tests an imbalance of under 0.2 electron followed the gradient poorly.", "The gradient at Pd1 and Pd2 is what is left of large parts that cancel. In our repeats of gradients over 0.3 × 10²¹ V/m² that passed our other checks, our DFT code's and VASP's sizes differed by over a quarter at 3 of 36 sites of Pd and 12 of 55 of Pt.", "At La, Pd1 and Pd2, a coarser mesh of k-points may change the gradient by up to a quarter, or by 0.04 × 10²¹ V/m² where it is small.", "At Al1 the asymmetry comes out as 0.00, with Vzz along c, and 27Al's coupling and highest NQR line as 0.051 and 0.015 MHz. Only Vzz is given as a value, and it shows only that the gradient is near zero, since in a metal so small a one may be mostly the k-mesh's noise.", "Where the asymmetry is near 1, Vzz's sign and axis say little."]}, "run_times": {"this_property": ["Our DFT code, r²SCAN single point with electric field gradients (11 atoms, 1,296 k-points): 17 s on 16 vCPUs (AMD EPYC).", "Our DFT code, r²SCAN single point with electric field gradients (11 atoms, 637 k-points): 28 s on 4 vCPUs (AMD EPYC).", "Our DFT code, r²SCAN single point (11 atoms, 637 k-points): 34 s on 4 vCPUs (AMD EPYC).", "Together these used 8.7 vCPU-minutes."]}}